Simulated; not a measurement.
{"formula": "SnSe", "space_group": "Pnma", "property": "point defect", "of": {"defect": "N on Se's site"}, "method": {"name": "r²SCAN+rVV10 supercell at one k-point, searched from several starting structures in PBEsol, corrected for its size, and set against HSE06's band edges", "program": "VASP 6.6.1, with our DFT code for the band edges and the permittivity, and pydefect 0.10.1 for the correction", "known_error": "Twenty-four acceptors' levels were 0.26 eV from measured ones on average, and mostly too deep; formation energies were 0.5 eV off for Schottky and Frenkel pairs, nearly all in halides, and a like calculation of neutral oxygen vacancies was 0.8 eV off."}, "notes": ["Charges from +1 to −1 were calculated, in a supercell of 48 atoms whose images lie 10.0 Å apart. There, at one mean-value k-point, away from Γ, VASP relaxed ten defect structures with PBEsol, and then, with r²SCAN+rVV10, the best at each charge that the defect held. A relaxation stops, often at its first step in the second functional, once it is predicted to gain under 4 meV more in the first or 8 meV in the second, and that gain is counted. One that runs out of steps may have up to 50 meV left. The size correction (after Kumagai and Oba) uses a static permittivity of 26 to 37 by axis.", "N₂ is taken as no richer than at 1000 K and 1 bar, and all else is at 0 K.", "Only the nearest neighbours are listed, so longer bonds may be left out."], "caution": "The crystal's structure or ground state is in some doubt; see the notes after the results.", "structure": {"cell": {"a": 11.528, "b": 4.121, "c": 4.577}, "sites": [["Sn", "4c", 0.1179, 0.25, 0.1162], ["Se", "4c", 0.3536, 0.25, 0.0145]], "relaxed_in": "r²SCAN+rVV10", "starting_structure": "a calculated one from the Open Quantum Materials Database"}, "values": {"host_band_gap_eV": 1.04, "stable_charges": [0, -1], "transition_levels": [{"charges": "0/-1", "above_valence_band_eV": 0.01, "below_conduction_band_eV": 1.04, "kind": "shallow acceptor"}], "formation_energy_with_fermi_level_at_valence_band_top_eV": {"+1": 3.36, "0": 2.63, "-1": 2.64}, "formation_energy_with_fermi_level_in_mid_gap_eV": 2.12, "growth_for_these_energies": {"favours_the_defect": "most", "chemical_potentials_from_elements_at_0_K_eV": {"N": -1.03, "Se": -0.96}, "in_equilibrium_with": ["N₂ gas at 1000 K and 1 bar", "elemental Sn"]}}, "ground_state": {"method": "r²SCAN+rVV10", "program": "our DFT code", "energy_above_hull_meV_per_atom": 0, "magnetic_order": "none"}, "notes_on_the_results": {"notes": ["Aligned by the mean electrostatic potential, HSE06's valence-band top lies 0.12 eV below r²SCAN+rVV10's, and its conduction-band bottom 0.06 eV above r²SCAN+rVV10's, whose gap is 0.87 eV with the supercell's settings. These values leave out spin–orbit coupling, which narrows the ground state's gap by 0.03 eV. Unless it is said below, a deep level stays put while those edges move, so its depth changes by that edge's shift.", "The level (0/−1) is shallow: no deeper state of its hole was found by a search that began in PBEsol, and a hydrogen-like model with a calculated band mass of 0.38 free-electron masses binds it by under 0.01 eV. No positive state was found to be stable in the gap (though the crossing (+1/−1) lies only 0.36 eV inside the valence band).", "At a charge of −1, it has 4 Sn at 2.24 to 2.28 Å, where Se had 3 Sn at 2.77 Å, and lies 0.4 Å off the site, and one Sn atom has moved 1.4 Å towards the defect's site.", "At a charge of +1 it or the atoms near it can rearrange, but the best such structure that was found misses being stable by 0.72 eV where it comes nearest: it has 1 Se at 1.98 Å and 3 Sn at 2.26 to 2.33 Å, where Se had 3 Sn at 2.77 Å, and lies 1.4 Å off the site, and one Sn atom has moved 0.7 Å off its site.", "The remaining notes are on the crystal's structure and ground state.", "The crystal's relaxation began in space group Pmc2_1 with 8 atoms in the primitive cell, and ended within 0.03 Å of the higher symmetry of space group Pnma.", "At its size, the gap in r²SCAN+rVV10 is typically 20 to 40% too narrow, by our tests, and can be under half the real one."]}, "run_times": {"this_property": ["Our DFT code, r²SCAN single point, 2 runs (8 atoms): 8 s (48 k-points) and 13 s (192 k-points) on 4 vCPUs (AMD EPYC).", "Our DFT code, r²SCAN single point with band energies, 3 runs (8 atoms, 48 k-points): from 11 s (bands at 27 k-points) to 17 s (bands at 50 k-points) on 4 vCPUs (AMD EPYC), summing to 45 s.", "Our DFT code, HSE06 single point with band energies (8 atoms, 72 k-points, bands at 5 k-points): 94 s on 16 vCPUs (AMD EPYC).", "Our DFT code, r²SCAN single point with band energies (8 atoms, 96 k-points, bands at 4 k-points): 16 s on 4 vCPUs (Intel Xeon).", "Our DFT code, r²SCAN DFPT Γ-point phonons, permittivity and Born charges with their ground state (8 atoms, 100 k-points, 440-point k-mesh for the density and further k-points of its own for the field's response): 2.2 min on 16 vCPUs (AMD EPYC).", "pydefect, finite-size charge corrections, 8 runs: 3 s each on 4 vCPUs (AMD EPYC), summing to 24 s.", "Its runs, timed or not, include those on the perfect crystal, and any on an element, but not those behind its hull of competing phases."]}}